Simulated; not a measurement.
{"formula": "Cs4RbK3H8", "space_group": "R-3m", "property": "orbital make-up of the electronic states", "method": {"name": "r²SCAN+rVV10, with Löwdin's projections of the states", "program": "our DFT code", "known_error": "In our tests on 61 crystals, our DFT code and VASP agreed within 0.05 eV on a centre and 1 point on a share nine times in ten, but another choice of orbitals often changes a share by 10 to 60% of itself, and typically moves a centre by 0.1 eV, or by 0.3 for an early metal's d and 0.7 for a metal's p."}, "notes": ["Our DFT code projects the states on free atoms' orbitals, made orthogonal by Löwdin's method, and our own script averages over energy, so counts and shares are approximate.", "A shell's centre is the mean energy of the middle 80% of its filled states, over all its element's atoms, and its marks are the means around their 10% and 90% points. Its count includes its share of the bonds, so a formally empty shell has one too.", "Energies are from the valence-band top, and states are counted down to −12 eV, or −17 for Cs 5p, Rb 4p and K 3p. A shell may have gaps between its marks, so its centre is a mean and needn't be a level. Weight in a distant band can pull a mark far out, and the centre too.", "The shares of the highest filled and the lowest empty state are means over any states that are degenerate with them. Those within 0.3 eV can differ, since a flatter band nearby can outweigh that state.", "The empty d shell of Cs isn't projected on, so the other atoms' shares take in part of that weight.", "These states are calculated without spin–orbit coupling, which would split Cs 5p and Rb 4p.", "The remaining notes are on the crystal's structure and ground state.", "The gap in r²SCAN+rVV10 is typically 20 to 30% too narrow, by our tests."], "caution": "Some of these results are doubtful; see the notes after them.", "values": {"filled_shells": {"Cs 5p": {"electrons_per_atom": 6.0, "centre_eV": -8.42, "lower_mark_eV": -8.9, "upper_mark_eV": -8.1}, "Rb 4p": {"electrons_per_atom": 6.0, "centre_eV": -10.47, "lower_mark_eV": -10.6, "upper_mark_eV": -10.4}, "K 3p": {"electrons_per_atom": 6.0, "centre_eV": -13.27, "lower_mark_eV": -13.3, "upper_mark_eV": -13.2}, "H 1s": {"electrons_per_atom": 1.6, "centre_eV": -0.62, "lower_mark_eV": -1.1, "upper_mark_eV": -0.3}}, "shares_within_0.3_eV_of_the_valence_band_top_percent": {"H 1s": 89, "the rest": 11}, "shares_within_0.3_eV_of_the_conduction_band_bottom_percent": {"H 1s": 2, "the rest": 98}, "shares_of_the_highest_filled_state_percent": {"H 1s": 93, "the rest": 7}, "shares_of_the_lowest_empty_state_percent": {"the rest": 100}}, "structure": {"cell": {"a": 8.406, "c": 21.124}, "sites": [["Cs", "3a", 0, 0, 0], ["Cs", "9e", 0.5, 0, 0], ["Rb", "3b", 0, 0, 0.5], ["K", "9d", 0.5, 0, 0.5], ["H", "6c", 0, 0, 0.241], ["H", "18h", 0.1639, 0.8361, 0.0914]], "relaxed_in": "r²SCAN+rVV10", "starting_structure": "a calculated one from the Alexandria database"}, "ground_state": {"method": "r²SCAN+rVV10", "program": "our DFT code", "energy_above_hull_meV_per_atom": 18, "magnetic_order": "none"}, "notes_on_the_results": {"notes": ["The highest energy at which Cs 5p holds most of the states is −7.96 eV, and the next band begins 6.05 eV above that. The highest energy at which Rb 4p holds most of the states is −10.41 eV, and the next band begins 1.25 eV above that. The highest energy at which K 3p holds most of the states is −13.16 eV, and the next band begins 2.55 eV above that.", "The rest of the states lies in shells that aren't named, such as most elements' outer s, or in no orbital, as between the atoms. At the conduction-band bottom it is so large that the named shells are a poor description. Most metals' empty p shells aren't projected on, so their neighbours' counts and shares take in part of that weight."]}, "run_times": {"this_property": ["Our DFT code, r²SCAN+rVV10 single point with density of states (16 atoms, 4×4×4 k-mesh, 8×8×8 k-mesh for the density of states): 30 s on 16 vCPUs (Intel Xeon)."]}}